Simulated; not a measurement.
{"formula": "In2CrCl2F2", "space_group": "P-1", "property": "relaxed structure and formation energy", "method": {"name": "r²SCAN+U+rVV10 (U = 1 eV on Cr)", "program": "dft", "known_error": "On oxides and halides with a U in our tests, it missed measured formation enthalpies by 0.03 eV per atom and volumes by 2% on average. Its competing phases and elements may have used any of our builds. Put on one zero, their energies agreed within 0.13 meV per atom in nine of ten, but about one magnetic run in fifty ended in another state."}, "notes": ["A learned potential took the relaxation's first steps, and DFT finished it. No distortion of lower symmetry was looked for, except any that an order of spins or orbitals brings, so the crystal may be unstable against one.", "The hull is built from a list of measured and predicted phases of these elements, in the same method. Most of those were relaxed by a learned potential and then loosely by DFT, which in a few left the potential's cell as it was.", "The energies of the metals with a U, and of O₂, F₂ and Cl₂, each have a shift that is fitted to measured formation enthalpies.", "In our tests on fluorides of Cr and Co, the method favoured the metal's higher valence by about 0.2 eV per metal atom, which bears on the energy above the hull.", "The formation energy is relative to fcc In, Cr's fitted energy, Cl₂'s fitted energy and F₂'s fitted energy.", "Our list of phases has no other structure of this formula, so none was compared.", "Its gap is called direct or indirect in the zone of the magnetic cell, which is twice as large as the crystal's primitive cell and folds its bands.", "In our tests on five chlorides and bromides, the gap in r²SCAN with a U was up to 1.5 eV too narrow. We have tested no fluoride, whose gap may be several eV too narrow.", "r²SCAN+U+rVV10 can choose the wrong magnetic order, or give one to a crystal that really has none."], "caution": "Some of these results are doubtful; see the notes after them.", "values": {"formation_energy_eV_per_atom": -1.668, "energy_above_hull_meV_per_atom": 48, "band_gap_eV": 1.4, "gap_is_direct": false, "least_direct_gap_eV": 1.41, "density_g_per_cm3": 4.35, "volume_Å3_per_atom": 21.3, "magnetic_order": "antiferromagnetic", "kind_of_order_is_decided_in_this_method": true, "net_moment_μB_per_formula_unit": 0.0, "dimensions_of_bonding": 2, "is_polar": false, "nearest_neighbours_Å": {"Cr–F": 1.97, "Cr–Cl": 2.45, "In–F": 2.55}, "neighbours": {"In": "3 F (2 at 2.55 and 1 at 2.58 Å) and 1 Cl at 3.07 Å [InF₃Cl, all to one side, with angles of 67 to 119°; 1 more Cl at 3.44 Å]", "Cr": "2 F at 1.97 Å (180° apart) and 4 Cl (2 at 2.45 and 2 at 2.72 Å) [CrF₂Cl₄ octahedron, uneven bonds]", "Cl": "2 Cr at 2.45 and 2.72 Å (91° apart) and 1 In at 3.07 Å", "F": "1 Cr at 1.97 Å and 3 In (2 at 2.55 and 1 at 2.58 Å)"}, "shortest_distances_of_other_pairs_Å": {"In–In": 3.63, "Cr–Cr": 3.7, "In–Cr": 3.75}, "lowest_mixture_of_other_formulas": [{"formula": "CrF3", "space_group": "R-3c", "share_of_atoms": 0.381, "formation_energy_eV_per_atom": -3.045, "structure_is_from": "the Materials Project"}, {"formula": "In7Cl9", "space_group": "Pa-3", "share_of_atoms": 0.339, "formation_energy_eV_per_atom": -1.074, "structure_is_from": "the Materials Project"}, {"formula": "CrCl2", "space_group": "Pnnm", "share_of_atoms": 0.143, "formation_energy_eV_per_atom": -1.346, "structure_is_from": "the Materials Project"}, {"formula": "In", "share_of_atoms": 0.138}], "energy_above_that_mixture_meV_per_atom": 48}, "structure": {"cell": {"a": 3.7, "b": 6.309, "c": 7.064, "alpha": 99.69, "beta": 102.98, "gamma": 106.65}, "sites": [["In", "2i", 0.4392, 0.6165, 0.2818], ["Cr", "1a", 0, 0, 0], ["Cl", "2i", 0.2754, 0.8804, 0.7324], ["F", "2i", 0.1307, 0.3087, 0.952]], "relaxed_in": "r²SCAN+U+rVV10 (U = 1 eV on Cr)", "before_relaxation": {"source": "a calculated one from the Alexandria database", "space_group": "P-1", "cell": {"a": 3.928, "b": 6.48, "c": 7.326, "alpha": 102.94, "beta": 103.42, "gamma": 107.47}, "sites": [["In", "2i", 0.4447, 0.6354, 0.2784], ["Cr", "1a", 0, 0, 0], ["Cl", "2i", 0.2609, 0.8535, 0.7404], ["F", "2i", 0.1217, 0.2992, 0.9421]]}}, "notes_on_the_results": {"notes": ["Through its 1 Cl and 3 F, In shares edges with 2 In and 2 Cr, and corners with 2 In (In–F–In 92°) and 1 Cr. Through its 4 Cl and 2 F, Cr shares edges with 4 In and 2 Cr, and corners with 2 In.", "The strongest bonds, judged by their lengths, form layers, and the shortest contact between those is In–Cl at 3.60 Å.", "Occupations of the d shells' natural orbitals, out of 1 for each spin, with U = 1 eV on Cr: Cr, majority 0.99 × 3, 0.97, 0.21 and minority 0.15, 0.09, 0.05, 0.04, 0.03.", "The electrons with a U may settle in several states, and this is the lowest that a search found in this cell."]}, "run_times": {"relaxation_and_ground_state": ["The learned potential PET-OMat, first guess at the structure, which DFT may not use (7 atoms): 14 s on 4 vCPUs (AMD EPYC).", "r²SCAN+U+rVV10 single point, 11 runs (7 atoms, spin-polarised): from 14 s (72 k-points, light settings) to 21 s (96 k-points, light settings) on 4 vCPUs (Intel Xeon), summing to 3.2 min.", "r²SCAN+U+rVV10 single point, 13 runs (spin-polarised, light settings): from 6 s (14 atoms, 36 k-points) to 29 s (28 atoms, 24 k-points) on 16 vCPUs, summing to 2.8 min.", "r²SCAN+U+rVV10 search for the lowest filling of the orbitals, 2 runs (spin-polarised, light settings): 26 s (7 atoms, 24 k-points) and 34 s (14 atoms, 12 k-points) on 4 vCPUs (Intel Xeon).", "r²SCAN+U+rVV10 relaxation, 4 runs (spin-polarised): from 10 s (7 atoms, 72 k-points, 9 steps) to 36 s (7 atoms, 300 k-points, 2 steps) on 16 vCPUs, summing to 91 s.", "r²SCAN+U+rVV10 single point with band energies, 3 runs (14 atoms, 150 k-points, spin-polarised): from 12 s (bands at 15 k-points) to 56 s (bands at 149 k-points) on 16 vCPUs, summing to 1.9 min.", "Together these used 1.9 vCPU-hours."]}}